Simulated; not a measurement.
{"formula": "TiAl", "space_group": "Pnma", "property": "magnetic moments under pressure", "method": {"name": "r²SCAN, from cells of slightly less and more volume with the shape and atoms relaxed, at 0 K", "program": "dft", "known_error": "In our tests of r²SCAN on three strongly magnetic metals, the net moment's fall with pressure was within 12% of the measured one in two of them, but three times too small in YFe₂, and in 29 crystals whose d ln m/d ln V was 1 or more, another meta-GGA found no magnetic order in half, and typically differed by a factor of two in the rest."}, "caution": "The crystal's structure or ground state is in some doubt; see the notes after the results.", "structure": {"cell": {"a": 5.245, "b": 4.499, "c": 5.462}, "sites": [["Ti", "4c", 0.1168, 0.25, 0.1248], ["Al", "4c", 0.0863, 0.25, 0.6263]], "relaxed_in": "r²SCAN", "starting_structure": "a calculated one from the Open Quantum Materials Database"}, "values": {"log_moment_slope_with_log_volume": 7.7, "hydrostatic_bulk_modulus_GPa": 115}, "measured": ["Measured on TiAl (γ, P4/mmm): bulk modulus 111 GPa.", "Measured on TiAl (γ, P4/mmm): bulk modulus 110 GPa (298 K)."], "ground_state": {"method": "r²SCAN", "program": "dft", "energy_above_hull_meV_per_atom": 23, "magnetic_order": "antiferromagnetic", "kind_of_order_is_decided_in_this_method": false}, "notes_on_the_results": {"notes": ["With 2% less and more volume (steps of 0.02 in ln V), and the shape and atoms relaxed, in the same magnetic order, the pressure changes by +2.39 and −2.20 GPa, which is a bulk modulus of 115 GPa. Each 1% of volume changes a by 0.37%, b by 0.30% and c by 0.33%.", "The integral of the spin density's size, which is 0.30 μB per atom, changes by −16.13% when squeezed and by +14.65% when stretched, so d ln m/d ln V is 7.70.", "The remaining notes are on the crystal's structure and ground state.", "The crystal lies 23 meV per atom above another structure of this formula, one from the Materials Project in space group P4/mmm.", "The magnetic order is undecided, since the lowest states are too close to rank with confidence. Only some starts reach its moments, and DFT often gives such a metal moments that the real one lacks, so this one's may not be real."]}, "run_times": {"this_property": ["r²SCAN relaxation in a fixed cell, 6 runs (8 atoms, 672 k-points, spin-polarised): from 17 s (1 step) to 29 s (3 steps) on 16 vCPUs (AMD EPYC), summing to 2.4 min."]}}